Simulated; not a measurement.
{"formula": "SrIn", "space_group": "Fdd2", "property": "orbital make-up of the electronic states", "method": {"name": "r²SCAN, with Löwdin's projections of the states", "program": "our DFT code", "known_error": "In our tests on 61 crystals, our DFT code and VASP agreed within 0.05 eV on a centre and 1 point on a share nine times in ten, but another choice of orbitals often changes a share by 10 to 60% of itself, and typically moves a centre by 0.1 eV, or by 0.3 for an early metal's d and 0.7 for a metal's p."}, "notes": ["Our DFT code projects the states on free atoms' orbitals, made orthogonal by Löwdin's method, and our own script averages over energy, so counts and shares are approximate.", "A shell's centre is the mean energy of the middle 80% of its filled states, over all its element's atoms, and its marks are the means around their 10% and 90% points. Its count includes its share of the bonds, so a formally empty shell has one too.", "Energies are from the Fermi level, and states are counted down to −17 eV. A shell may have gaps between its marks, so its centre is a mean and needn't be a level. Weight in a distant band can pull a mark far out, and the centre too.", "Densities of states are of both spins, and are converged to about 5%, except beside narrow peaks and in dips. Those at the Fermi level are averaged over about 0.1 eV, so beside a steep edge they take in its tail.", "The rest of the states lies in shells that aren't named, such as most elements' outer s, or in no orbital, as between the atoms. Most metals' empty p shells aren't projected on, so their neighbours' counts and shares take in part of that weight.", "The empty d shell of Sr is projected on for the shares, and not for the counts.", "The d shell of Sr is wide enough to take in part of the neighbours' states, so its weight at the Fermi level can be too high.", "These states are calculated without spin–orbit coupling, which would split In 5p."], "caution": "The crystal's structure or ground state is in some doubt; see the notes after the results.", "values": {"filled_shells": {"In 5s": {"electrons_per_atom": 1.4, "centre_eV": -5.26, "lower_mark_eV": -6.9, "upper_mark_eV": -2.7}, "In 5p": {"electrons_per_atom": 2.8, "centre_eV": -1.49, "lower_mark_eV": -4.5, "upper_mark_eV": -0.5}}, "states_at_the_fermi_level_per_eV_per_atom": 0.16, "mean_states_per_eV_per_atom_in_ranges_from_the_fermi_level": {"−1.5 to 0 eV": 0.68, "−0.3 to 0 eV": 0.26, "0 to 0.3 eV": 0.26, "0 to 1.5 eV": 0.7}, "shares_at_the_fermi_level_percent": {"Sr 4d": 46, "In 5p": 39, "In 5s": 5, "the rest": 10}, "states_at_the_fermi_level_per_eV_per_atom_of_its_element": {"Sr 4d": 0.15, "In 5s": 0.016, "In 5p": 0.13}}, "structure": {"cell": {"a": 10.087, "b": 25.97, "c": 8.411}, "sites": [["Sr", "16b", 0.101, 0.0701, 0], ["Sr", "16b", 0.1047, 0.3266, 0.7647], ["In", "16b", 0.1193, 0.2129, 0.962], ["In", "16b", 0.1247, 0.4648, 0.8014]], "relaxed_in": "r²SCAN", "starting_structure": "a calculated one from the Materials Project"}, "ground_state": {"method": "r²SCAN", "program": "our DFT code", "energy_above_hull_meV_per_atom": 0, "magnetic_order": "none"}, "notes_on_the_results": {"notes": ["Within 1.5 eV of the Fermi level the density of states, per eV and atom and averaged over about 0.1 eV, is highest (1.11) at +1.15 eV. Within 1.5 eV of the Fermi level it is lowest (0.16) at −0.05 eV.", "The remaining notes are on the crystal's structure and ground state.", "The ground state's bands, in r²SCAN, touch or overlap only slightly, and that functional can close a real gap."]}, "run_times": {"this_property": ["Our DFT code, r²SCAN single point with density of states, 2 runs (16 atoms, 6×6×6 k-mesh, 11×11×11 k-mesh for the density of states): 2.9 to 3.0 min each on 16 vCPUs (AMD EPYC).", "Of these, the runs added for the analysis of the shells (methods run: r²SCAN) used 46 vCPU-minutes.", "Of these, the runs added for the analysis of the Fermi level (methods run: r²SCAN) used 48 vCPU-minutes.", "A calculation may also rest on runs that weren't added for it."]}}